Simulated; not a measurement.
{"formula": "VMo14Cr", "space_group": "P4/mmm", "property": "Bader charges", "method": {"name": "r²SCAN, with Bader's analysis of the density", "program": "our DFT code", "known_error": "In our tests on over 100 crystals, our DFT code's and VASP's mean charges of an element differed by 0.01 e in the median, and by about 0.3 e at most, in perchlorates, where our DFT code's match a calculation with all the electrons."}, "notes": ["Sites are numbered by element in the order of the structure's list, and are given only where an element's atoms differ by 0.05 e or more.", "A Bader charge is not an oxidation state: in a salt it's usually smaller, and in an alloy it also counts how the atoms share the space.", "Our own script averages the atoms' charges, and gives any maximum of the density on a bond between two like atoms of a non-metal or metalloid to those atoms.", "Electrons between the atoms, as in an electride, count as an atom's unless the density has a maximum there.", "The remaining notes are on the crystal's structure and ground state.", "r²SCAN puts the magnetic metals Cr, Fe and Co too low in energy beside many of their compounds, so one that has been made can seem unstable, most of all where that element is among its competing phases."], "values": {"mean_charges_e": {"V": 0.76, "Mo": -0.07, "Cr": 0.23}, "charges_of_unlike_sites_e": {"Mo1": -0.06, "Mo2": -0.01, "Mo3": 0.0, "Mo4": -0.09, "Mo5": -0.09}, "mean_basin_volumes_Å3": {"V": 10.7, "Mo": 15.8, "Cr": 12.0}}, "structure": {"cell": {"a": 6.247, "c": 6.249}, "sites": [["V", "1a", 0, 0, 0], ["Mo", "1b", 0, 0, 0.5], ["Mo", "1d", 0.5, 0.5, 0.5], ["Mo", "2e", 0, 0.5, 0.5], ["Mo", "2f", 0, 0.5, 0], ["Mo", "8r", 0.2507, 0.2507, 0.2468], ["Cr", "1c", 0.5, 0.5, 0]], "relaxed_in": "r²SCAN", "starting_structure": "a calculated one from the Alexandria database"}, "ground_state": {"method": "r²SCAN", "program": "our DFT code", "energy_above_hull_meV_per_atom": 36, "magnetic_order": "none"}, "run_times": {"this_property": ["Our DFT code, r²SCAN single point with Bader charges (16 atoms, 864 k-points): 29 s on 16 vCPUs (AMD EPYC)."]}}